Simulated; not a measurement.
{"formula": "BeSiN2", "space_group": "I-42d", "property": "point defect", "of": {"defect": "interstitial Si"}, "method": {"name": "r²SCAN supercell at one k-point, searched from several starting structures in PBEsol, corrected for its size, and set against HSE06's band edges", "program": "VASP 6.6.1, with our DFT code for the band edges and the permittivity, and pydefect 0.10.1 for the correction"}, "notes": ["Charges from +4 to 0 were calculated, in a supercell of 96 atoms whose images lie 9.5 Å apart. There, at one mean-value k-point, away from Γ, VASP relaxed 19 defect structures with PBEsol, and then, with r²SCAN, the best at each charge that the defect held. A relaxation stops, often at its first step in the second functional, once it is predicted to gain under 4 meV more in the first or 8 meV in the second, and that gain is counted. One that runs out of steps may have up to 50 meV left. The size correction (after Kumagai and Oba) uses a static permittivity of 8.2 to 8.4 by axis.", "Aligned by the mean electrostatic potential, HSE06's valence-band top lies 0.69 eV below r²SCAN's, and its conduction-band bottom 0.03 eV below r²SCAN's, whose gap is 4.21 eV with the supercell's settings. Unless it is said below, a deep level stays put while those edges move, so its depth changes by that edge's shift.", "The remaining notes are on the crystal's structure and ground state.", "The gap in r²SCAN is typically 20 to 30% too narrow, by our tests."], "caution": "Some of these results are doubtful; see the notes after them.", "structure": {"cell": {"a": 4.051, "c": 8.116}, "sites": [["Be", "4a", 0, 0, 0], ["Si", "4b", 0, 0, 0.5], ["N", "8d", 0.2558, 0.25, 0.125]], "relaxed_in": "r²SCAN", "starting_structure": "a calculated one from the Alexandria database"}, "values": {"host_band_gap_eV": 4.87, "stable_charges": null, "transition_levels": [{"charges": "+4/+2", "above_valence_band_eV": null, "below_conduction_band_eV": null}, {"charges": "+2/+1", "above_valence_band_eV": null, "below_conduction_band_eV": null}, {"charges": "+1/0", "above_valence_band_eV": 4.34, "below_conduction_band_eV": 0.53}], "formation_energy_with_fermi_level_at_valence_band_top_eV": {"+4": -1.77, "+3": 0.95, "+2": null, "+1": 6.35, "0": 10.69}, "formation_energy_with_fermi_level_in_mid_gap_eV": null, "growth_for_these_energies": {"favours_the_defect": "most", "chemical_potentials_from_elements_at_0_K_eV": {"Si": 0.0}, "in_equilibrium_with": ["elemental Si"]}, "opposite_growth": {"chemical_potentials_from_elements_at_0_K_eV": {"Si": -2.18}, "in_equilibrium_with": ["N₂ gas at 1000 K and 1 bar", "solid Be₃N₂ from the Materials Project"], "adds_to_formation_energy_eV": 2.18}, "unpaired_electrons": {"+4": 0, "+2": 0, "+1": 1, "0": 0}}, "ground_state": {"method": "r²SCAN", "program": "our DFT code", "energy_above_hull_meV_per_atom": 0, "magnetic_order": "none"}, "notes_on_the_results": {"notes": ["At a charge of +1 the electron has a wide orbital made of the band's own states, so that electron's energy is counted from the conduction-band bottom, and moves with it from r²SCAN to HSE06.", "At a charge of +1, with one unpaired electron, it has 3 N at 1.73 to 1.82 Å, and one Be atom has moved 1.9 Å away from it. At a charge of +4, it has 4 N at 1.67 to 1.72 Å. At a charge of 0, it has 2 N at 1.73 to 1.85 Å and 1 Be at 1.98 Å, and one Be atom has moved 1.5 Å away from it.", "At a charge of +2 it or the atoms near it can rearrange, but the best such structure that was found misses being stable by 0.21 eV where it comes nearest: it has 4 N at 1.76 to 1.96 Å and 1 Be at 1.96 Å.", "The following capture's numbers are only for information, and aren't settled, since the energy of one of its two charges isn't. At a charge of +1 the defect can capture a hole from the valence-band top, which frees 2.50 eV. Its luminescence isn't settled, since with the atoms held the charge of +2 came out below its relaxed state, so these numbers are only for information. The relaxation is −2.21 eV within the cell, and −2.02 eV with the correction for its size, which would put the emission's peak at 4.52 eV. This capture is at the level (+2/+1), 2.50 eV above the valence-band top and 2.37 eV below the conduction-band bottom. That isn't among the levels above, since the state at a charge of +2 misses being stable by 0.21 eV where it comes nearest. In that state, it has 4 N at 1.76 to 1.96 Å and 1 Be at 1.96 Å.", "No run was made at a negative charge, since the search stops where PBEsol shows no level of the defect's own for more electrons, so such a state isn't ruled out.", "At a charge of +2 the search missed a lower structure, that of the next charge, so its energy and levels aren't settled. That charge may be the lowest in mid-gap, so the energy there isn't settled.", "These numbers aren't settled, and are only for information. The charges that came out stable are +4, +1 and 0. With the Fermi level at the valence-band top, the formation energy came out at 3.85 eV at a charge of +2. Counted from the valence-band top, the runs put the level (+4/+1) at 2.71 eV. In mid-gap the formation energy came out at 7.97 eV.", "N₂ is taken as no richer than at 1000 K and 1 bar, and all else is at 0 K. With the Fermi level less than 0.44 eV above the valence-band top its energy is below zero, so it would form until it had pushed the Fermi level back.", "The size correction reaches 4.9 eV, so the energy at a charge of +4 and +3 is less sure. Each charge's spin was chosen at a k-point that splits degenerate levels, and in PBEsol unless another came close there, so a higher one may be the true one. Only its likeliest places were calculated, so a lower one may have been missed. Only the nearest neighbours are listed, so longer bonds may be left out. HSE06 often makes so wide a gap too narrow, by a few tenths of an eV or, in the widest, by over 2 eV, so levels may lie further from one edge or both than is given, and one just inside the true gap may be missed. The edges' error also passes into the formation energies of charged states, and of those with a shallow or localised carrier.", "Another form of this crystal is 2 meV per atom lower, so this one may be unstable to a distortion that this supercell can't hold."], "on_the_method": {"known_error": "This sort of defect wasn't checked systematically, but donors' levels deeper than 0.1 eV were 0.4 eV from measured ones on average, and anion vacancies' 0.6 eV; formation energies were 0.5 eV off for Schottky and Frenkel pairs, nearly all in halides, and a like calculation of neutral oxygen vacancies was 0.8 eV off."}}, "run_times": {"this_property": ["Our DFT code, r²SCAN single point (8 atoms, 128 k-points): 5 s on 4 vCPUs (Intel Xeon).", "Our DFT code, HSE06 single point with band energies (8 atoms, 75 k-points, bands at 1 k-point): 8 s on 16 vCPUs (Intel Xeon).", "Our DFT code, r²SCAN single point with band energies (8 atoms, 245 k-points, bands at 4 k-points): 5 s on 4 vCPUs (Intel Xeon).", "Our DFT code, r²SCAN DFPT Γ-point phonons, permittivity and Born charges with their ground state (8 atoms, 128 k-points, further k-points of its own for the field's response): 17 s on 4 vCPUs (AMD EPYC).", "pydefect, finite-size charge corrections, 20 runs: 2 to 4 s each on 4 vCPUs, summing to 51 s.", "Its runs, timed or not, include those on the perfect crystal, and any on an element, but not those behind its hull of competing phases."]}}